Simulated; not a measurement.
{"formula": "PbMnO3", "space_group": "Pm-3m", "property": "lattice thermal conductivity", "of": {"temperature_K": 300}, "method": {"name": "harmonic phonons by finite displacements in r²SCAN+U", "program": "Our DFT code for the forces and phonopy 4.13 for the interpolation, with our own scripts for the force constants and sums", "known_error": "In our tests of r²SCAN, 11 of 136 crystals with a measured structure had an imaginary mode, and in 7 crystals whose lowest mode was at 20i to 73i cm⁻¹, VASP's lay within 9 cm⁻¹ of it."}, "notes": ["The electrons are smeared by 0.15 eV, which weakens any anomaly that comes from the Fermi surface.", "r²SCAN can invent an imaginary mode in a magnetic metal: in our test it gave a stable ferromagnet (hcp Co) a large one, in two programs.", "The k-points can move a metal's low modes far: in our tests a denser mesh raised one by half in one metal, and made a large imaginary one real in another.", "The vibrations are calculated without spin–orbit coupling, which can shift them with such heavy atoms.", "The remaining notes are on the crystal's structure and ground state.", "r²SCAN+U can choose the wrong magnetic order, or give one to a crystal that really has none."], "caution": "Some of these results are doubtful; see the notes after them.", "structure": {"cell": {"a": 3.852}, "sites": [["Pb", "1a", 0, 0, 0], ["Mn", "1b", 0.5, 0.5, 0.5], ["O", "3c", 0, 0.5, 0.5]], "relaxed_in": "r²SCAN+U (U = 1.7 eV on Mn)", "starting_structure": "a calculated one from the Open Quantum Materials Database"}, "values": {"conductivity_W_per_m_K": null}, "ground_state": {"method": "r²SCAN+U", "program": "our DFT code", "energy_above_hull_meV_per_atom": 146, "magnetic_order": "ferromagnetic"}, "notes_on_the_results": {"notes": ["No conductivity was calculated, since the Boltzmann equation needs every phonon to be real.", "The imaginary modes weren't calculated again with more k-points, although too few can make one where the bands are steep.", "There are imaginary modes at 3 of the 5 wavevectors that were calculated. The lowest calculated mode is 165i cm⁻¹ at R. It has 100% of its kinetic energy on O. O moves furthest. So the crystal, as calculated, would distort at 0 K, unless zero-point motion prevents it. Heat can make such a structure stable, which harmonic phonons can't show.", "The remaining notes are on the crystal's structure and ground state.", "The crystal lies 146 meV per atom above another structure of this formula, one from Alexandria in space group R-3.", "The crystal comes out as a metal with its U, which suits insulators: a U favours moments, and an order of charges or orbitals that would open a gap can be missed."]}, "run_times": {"this_property": ["Our DFT code, r²SCAN+U single point (5 atoms, 2,000 k-points, spin-polarised): 13 s on 4 vCPUs (Intel Xeon).", "Our DFT code, r²SCAN+U single point, 11 runs (spin-polarised): from 17 s (5 atoms, 2,000 k-points) to 2.7 min (20 atoms, 500 k-points) on 16 vCPUs, summing to 10 min.", "phonopy, phonon spectrum and thermal properties from given force constants (5 atoms): 2 s on 4 vCPUs (AMD EPYC).", "phonopy, phonon density of states from given force constants (5 atoms): 2 s on 4 vCPUs (AMD EPYC).", "Together these used 2.7 vCPU-hours."]}}